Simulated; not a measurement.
{"formula": "InSiSe3", "space_group": "P-31m", "property": "lattice thermal conductivity", "of": {"temperature_K": 300}, "method": {"name": "the phonons' Boltzmann equation with three-phonon, four-phonon and isotope scattering, and wave-like tunnelling between branches, on forces from r²SCAN+rVV10", "program": "The DFT code, phono3py 4.13 and FourPhonon 1.3, with our own scripts for the force constants", "known_error": "In our test of r²SCAN+rVV10 near 300 K on 14 crystals of layers or chains, and none of molecules, it was typically a factor of 1.4 from the measured value, and mostly too high."}, "notes": ["The crystal is taken as perfectly ordered, and any mixing of its elements on one kind of site, as in a solid solution, would usually lower the conductivity, and greatly if their masses differ widely.", "The conductivity is a mean over directions, for the perfect lattice as it is at 0 K, whether or not that survives to this temperature.", "The force constants were fitted to the forces in 96 randomly displaced supercells, with Born charges found by perturbation theory with r²SCAN.", "Across weak bonds the value is the least sure: in three layered crystals, other random supercells moved it by 11 to 24%, and the ratio of the best direction to the worst by up to 37%.", "The strongest bonds set the cubic forces' share, which says little of a loosely held atom.", "The carriers' medians are weighted by the heat that each mode carries, and that of the free path needn't be the product of the other two. These medians follow whichever modes still carry the heat, so more scattering can raise them.", "The carriers' speed along a direction is only its part that way, and the figures that name no direction are of the mean.", "Branches are counted from the lowest at each wavevector.", "The phonons' mesh has 1,089 wavevectors, and a listed mode's share of the heat is that of all its equivalent wavevectors together. The modes nearest Γ also stand for the longer waves that the mesh misses, so their shares, and those of the lowest frequencies, depend on the mesh.", "Tunnelling between branches is in the conductivity, and is left out of the shares of the heat and of the medians.", "The grains' walls are taken to scatter every phonon. The values by axis within one grain have the bulk crystal's tunnelling.", "Wavevectors q are in the reciprocal axes of the conventional cell.", "The remaining notes are on the crystal's structure and ground state.", "The gap in r²SCAN+rVV10 is typically 20 to 30% too narrow, by our tests."], "structure": {"cell": {"a": 6.519, "c": 6.788}, "sites": [["In", "2c", "1/3", "2/3", 0], ["Si", "2e", 0, 0, 0.1677], ["Se", "6k", 0.3362, 0, 0.2608]], "relaxed_in": "r²SCAN+rVV10", "starting_structure": "a calculated one, made by putting other elements into a structure from the Materials Project or the Crystallography Open Database and relaxing it with the learned potential PET-OMat"}, "values": {"conductivity_W_per_m_K": 3.4, "conductivity_by_axis_W_per_m_K": {"a": 4.2, "b": 4.2, "c": 1.6}, "isotopically_pure_conductivity_W_per_m_K": 3.4, "conductivity_in_100_nm_grains_W_per_m_K": 2.0, "conductivity_by_axis_within_one_100_nm_grain_W_per_m_K": {"a": 2.7, "b": 2.7, "c": 0.69}, "frequency_below_which_heat_is_carried_in_100_nm_grains_cm-1": {"50%": 42, "90%": 94}, "percent_of_heat_by_the_lowest_three_branches_in_100_nm_grains": 69, "lattice_thermal_diffusivity_mm2_per_s": 2.2, "isochoric_heat_capacity_MJ_per_m3_K": 1.52, "heat_carriers": {"median_free_path_nm": 53, "median_speed_km_per_s": 2.4, "median_lifetime_ps": 20, "percent_of_heat_capacity_that_carries_half_the_heat": 0.89}, "heat_carriers_along_the_best_direction": {"median_speed_km_per_s": 2.1, "median_lifetime_ps": 16, "percent_of_heat_capacity_that_carries_half_the_heat": 0.55}, "heat_carriers_along_the_worst_direction": {"median_speed_km_per_s": 1.5, "median_lifetime_ps": 64, "percent_of_heat_capacity_that_carries_half_the_heat": 0.09}, "frequency_below_which_heat_is_carried_cm-1": {"50%": 31, "90%": 76}, "percent_of_heat_by_frequency_cm-1": {"0 to 20": 20, "20 to 40": 40, "40 to 60": 19, "60 to 80": 13, "80 to 100": 3, "100 to 120": 1, "over 120": 4}, "percent_of_heat_by_branch": {"1": 23, "2": 24, "3": 32, "4": 11, "5": 2, "6": 1, "7 to 30": 7}, "modes_that_carry_the_most_heat": [{"branch": 3, "at": "q = (1/11, 0, 1/9)", "equivalent_wavevectors": 12, "frequency_cm-1": 26, "speed_km_per_s": 4.2, "lifetime_ps": 44, "percent_of_heat": 7.1}, {"branch": 3, "at": "q = (1/11, 0, 0)", "equivalent_wavevectors": 6, "frequency_cm-1": 25, "speed_km_per_s": 4.5, "lifetime_ps": 54, "percent_of_heat": 5.4}, {"branch": 1, "at": "q = (1/11, 0, 1/9)", "equivalent_wavevectors": 12, "frequency_cm-1": 14, "speed_km_per_s": 2.0, "lifetime_ps": 120, "percent_of_heat": 4.5}, {"branch": 2, "at": "q = (1/11, 0, 1/9)", "equivalent_wavevectors": 12, "frequency_cm-1": 16, "speed_km_per_s": 2.4, "lifetime_ps": 63, "percent_of_heat": 3.5}, {"branch": 2, "at": "q = (1/11, 0, 0)", "equivalent_wavevectors": 6, "frequency_cm-1": 14, "speed_km_per_s": 2.6, "lifetime_ps": 82, "percent_of_heat": 2.8}, {"branch": 3, "at": "q = (0, 0, 1/9)", "equivalent_wavevectors": 2, "frequency_cm-1": 14, "speed_km_per_s": 2.4, "lifetime_ps": 230, "percent_of_heat": 2.6}, {"branch": 3, "at": "q = (1/11, 0, 2/9)", "equivalent_wavevectors": 12, "frequency_cm-1": 30, "speed_km_per_s": 2.9, "lifetime_ps": 34, "percent_of_heat": 2.3}, {"branch": 2, "at": "q = (1/11, 0, 4/9)", "equivalent_wavevectors": 12, "frequency_cm-1": 31, "speed_km_per_s": 3.3, "lifetime_ps": 27, "percent_of_heat": 2.0}], "heat_capacity_weighted_anharmonic_linewidth_percent_of_frequency": 1.8, "cubic_forces_at_classical_thermal_displacements_percent_of_harmonic": 17, "four_phonon_percent_of_heat_carrying_phonons_scattering": 5, "tunnelling_percent_of_conductivity": 4}, "ground_state": {"method": "r²SCAN+rVV10", "program": "dft", "energy_above_hull_meV_per_atom": 0, "magnetic_order": "none"}, "notes_on_the_results": {"notes": ["The conductivity would be 6% higher without four-phonon scattering, and 3% lower in the relaxation-time approximation.", "Our own correction for the longest sound waves, which phono3py's mesh samples poorly, gives 11% of the conductivity.", "Tunnelling isn't calculated again for the mean values without four-phonon scattering, with one isotope of each element and in grains, but is held at 0.12 W/(m K).", "By the fitted force constants, the lowest optical mode at Γ is 50 cm⁻¹, with 63% of its kinetic energy on In and 37% on Se; and the lowest mode of the waves that double the cell, at A, is 20 cm⁻¹, moving the atoms mostly perpendicular to c, with 59% of its kinetic energy on Se and 34% on In. Under 40 cm⁻¹ the fit can be off by tens of cm⁻¹, and can hide a weak instability.", "A separate calculation of its harmonic spectrum, by frozen waves, found no imaginary mode at its own wavevectors."]}, "run_times": {"this_property": ["Drawing of randomly displaced supercells: 2 s on 4 vCPUs (AMD EPYC).", "r²SCAN+rVV10 single point, 94 runs: from 8 s (30 atoms, 12 k-points) to 45 s (50 atoms, 2×2×2 k-mesh) on 16 vCPUs, summing to 24 min.", "r²SCAN+rVV10 single point, 6 runs (30 atoms, 2×2×2 k-mesh): 15 to 22 s each on 4 vCPUs (AMD EPYC), summing to 1.9 min.", "r²SCAN DFPT permittivity and Born charges with their ground state (10 atoms, 4×4×4 k-mesh, 6×6×6 k-mesh for the density and further k-points of its own for the field's response): 51 s on 16 vCPUs (AMD EPYC).", "phono3py and FourPhonon, phonon Boltzmann transport with three-phonon scattering and randomly sampled four-phonon processes, after a fit of force constants to given forces (10 atoms, 1,089 three-phonon q-points): 6.2 min on 16 vCPUs (AMD EPYC).", "Together these used 8.4 vCPU-hours."]}}